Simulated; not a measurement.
{"formula": "GaTaO4", "space_group": "P2/c", "property": "relaxed structure and formation energy", "method": {"name": "r²SCAN", "program": "dft", "known_error": "On oxides and halides in our tests, it missed measured formation enthalpies by 0.07 eV per atom and volumes by 1% on average. Its competing phases and elements may have used one too. Put on one zero, their energies agreed within 0.13 meV per atom in nine of ten, but about one magnetic run in fifty ended in another state."}, "notes": ["A learned potential took the relaxation's first steps, and DFT finished it. No distortion of lower symmetry was looked for, except any that an order of spins or orbitals brings, so the crystal may be unstable against one.", "The values with spin–orbit coupling rest on a further run, with no atom moved. All the others leave it out.", "The hull is built from a list of measured and predicted phases of these elements, in the same method. Most of those were relaxed by a learned potential and then loosely by DFT, which in a few left the potential's cell as it was.", "In our tests the cohesive energies of 22 transition metals missed by 0.4 eV per atom on average, and a compound carries its elements' errors in proportion.", "A label such as O1 counts that element's sites, in the structure's order.", "The formation energy is relative to α-Ga, bcc Ta and O₂ molecules.", "In a wide-gap oxide of Ti, V, Nb, Ta, Mo or W, the gap in r²SCAN is typically 0 to 15% below the measured edge of absorption, by our tests."], "values": {"formation_energy_eV_per_atom": -2.687, "energy_above_hull_meV_per_atom": 0, "cohesive_energy_eV_per_atom": 6.38, "band_gap_eV": 4.09, "gap_is_direct": false, "least_direct_gap_eV": 4.27, "density_g_per_cm3": 8.22, "volume_Å3_per_atom": 10.6, "magnetic_order": "none", "formation_energy_with_spin_orbit_eV_per_atom": -2.685, "band_gap_with_spin_orbit_eV": 4.08, "least_direct_gap_with_spin_orbit_eV": 4.25, "dimensions_of_bonding": 3, "is_polar": false, "nearest_neighbours_Å": {"Ta–O": 1.9, "Ga–O": 1.95}, "neighbours": {"Ga": "6 O (2 at 1.95, 2 at 1.97 and 2 at 2.04 Å) [GaO₆ octahedron, angles 80 to 100°]", "Ta": "6 O (2 at 1.90, 2 at 1.97 and 2 at 2.12 Å) [TaO₆ octahedron, uneven bonds, angles 78 to 105°]", "O1": "1 Ta at 1.90 Å and 2 Ga at 1.97 and 2.04 Å", "O2": "1 Ga at 1.95 Å and 2 Ta at 1.97 and 2.12 Å"}, "shortest_distances_of_other_pairs_Å": {"Ga–Ga": 3.07, "Ta–Ta": 3.19, "Ga–Ta": 3.48}, "lowest_mixture_of_other_formulas": [{"formula": "Ta2O5", "space_group": "C2/c", "share_of_atoms": 0.583, "formation_energy_eV_per_atom": -3.09, "structure_is_by_analogy": true}, {"formula": "Ga2O3", "space_group": "C2/m", "share_of_atoms": 0.417, "formation_energy_eV_per_atom": -2.087, "structure_is_from": "the Materials Project"}], "energy_above_that_mixture_meV_per_atom": -15}, "measured": ["Measured: band gap 4.61 eV (powder, diffuse reflectance)."], "structure": {"cell": {"a": 4.595, "b": 5.574, "c": 4.966, "beta": 90.53}, "sites": [["Ga", "2e", 0, 0.1617, 0.25], ["Ta", "2f", 0.5, 0.6797, 0.25], ["O", "4g", 0.229, 0.1139, 0.9206], ["O", "4g", 0.2718, 0.386, 0.4194]], "relaxed_in": "r²SCAN", "before_relaxation": {"source": "a calculated one from the Materials Cloud three-dimensional crystals database, as copied in the data set Massive Atomic Diversity", "space_group": "P2/c", "cell": {"a": 4.595, "b": 5.573, "c": 4.967, "beta": 90.51}, "sites": [["Ga", "2e", 0, 0.1612, 0.25], ["Ta", "2f", 0.5, 0.6781, 0.25], ["O", "4g", 0.2294, 0.1139, 0.9206], ["O", "4g", 0.2718, 0.3871, 0.4193]]}}, "notes_on_the_results": {"notes": ["Through its 6 O, Ga shares edges with 2 Ga, and corners with 8 Ta. Through its 6 O, Ta shares edges with 2 Ta, and corners with 8 Ga.", "Another structure of this formula, one built by analogy in space group C2/m, lies 11 meV per atom above the crystal.", "The relaxed crystal is itself among the listed phases, one built by analogy with a form of InTaO₄.", "No moments survive from a start with parallel spins.", "The band gap is indirect, from a point near k = (0.37, 0, −0.1) to a point near k = (0.12, 0.01, −0.45). The least direct gap lies at a point near k = (0.29, 0.49, 0.35). Here k is in the reciprocal axes of the conventional cell."]}, "run_times": {"relaxation_and_ground_state": ["r²SCAN single point, 3 runs (12 atoms): from 3 s (48 k-points) to 36 s (300 k-points) on 4 vCPUs (Intel Xeon), summing to 65 s.", "r²SCAN relaxation (12 atoms, 72 k-points, 6 steps): 8 s on 4 vCPUs (AMD EPYC).", "r²SCAN single point with band energies (12 atoms, 72 k-points, bands at 163 k-points): 9 s on 16 vCPUs (AMD EPYC).", "r²SCAN single point with band energies, 2 runs (12 atoms, 72 k-points): 7 s (bands at 85 k-points) and 11 s (bands at 99 k-points) on 4 vCPUs (Intel Xeon).", "r²SCAN+SOC single point with band energies (12 atoms, 48 k-points, bands at 16 k-points): 6 s on 16 vCPUs (AMD EPYC).", "Together these used 10 vCPU-minutes."]}}